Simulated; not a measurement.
{"series": "Ru(cyclo[CH2CHCHCHCHCH])(CO)3*, on the clean faces of conductors", "what_changes": "the face", "about": "These values are gathered from the members' own records, and the series may have further members that aren't given here. A pair of members is compared in the methods that have both. The methods disagree on it if two put it in opposite orders, each by more than any stated margin, and it's otherwise too close to tell if one is within that margin. Signs are counted likewise. A percentage is null where the mean size is within the margin. Agreement between methods doesn't show that they're right.", "quantities": [{"quantity": "the energy of Ru(solid) + 9 CH4(g) + 3 H2O(g) → Ru(cyclo[CH2CHCHCHCHCH])(CO)3* + 17.5 H2(g), in eV", "methods_and_checks": ["Plane-wave PAW DFT. rev-vdW-DF2 made the structures and vibrations, from starts that learned potentials proposed, and r²SCAN+rVV10, optB88-vdW and RPBE are single points on those structures. optB88-vdW is close kin to rev-vdW-DF2, so their agreement shows little, and RPBE has no dispersion, so it binds large fragments too weakly. A star marks what is adsorbed. Each fragment is alone in its cell on a clean face, where a film that grows is crowded and rough. Energies are electronic, with no zero-point energy unless they say so. Against 9 binding energies of H, O and small molecules on Ru, Rh and Ir, derived from measurements, the mean absolute error was 0.33 eV (29% of the mean size) in rev-vdW-DF2, 0.49 (43%) in r²SCAN+rVV10, 0.33 (29%) in optB88-vdW and 0.29 (25%) in RPBE. In rev-vdW-DF2, all of them were too strong. RPBE's error is mostly that of NH₃ and two alkanes, which it binds too weakly or not at all. In rev-vdW-DF2, 7 differences between them of over 0.2 eV (0.61 on average) were 25% off, and 100% had the right sign. So rev-vdW-DF2 missed our pass mark (0.2 eV and 25%, with differences under 50% off and 85% right in sign). Trends between faces are barely tested. No measured case had a halogen, a precursor or a large ligand, or was on Mo or a compound. In all 26 whole reactions that were checked against tabulated enthalpies (of metal halides, carbonyls and RuO₄), all four methods put the way from the gaseous precursor to the film too far uphill, by a mean 1.6 to 1.9 eV a molecule (47% to 57% of the mean size). Their spread doesn't show this error, and how it's shared among the steps is unknown."], "members": [{"member": "CsCl-type RuSi(110)", "note": "It has a ring that lies on the slab, and holds its Ru by only one carbon, so it's well on the way to splitting.", "rev-vdW-DF2": 10.43, "r²SCAN+rVV10": 11.91, "optB88-vdW": 10.2, "RPBE": 13.85}, {"member": "Ru(0001)", "note": "In DFT 1 of its 4 starts didn't stay whole, and the lowest of those became Ru(cyclo[CH2CHCHCHCHCH])(CO)2* + CO*, so this minimum may be a high and short-lived one, whose energy is no guide to how strongly the face binds it.", "rev-vdW-DF2": 8.57, "r²SCAN+rVV10": 9.54, "optB88-vdW": 8.53, "RPBE": 12.34}, {"member": "Ru(10-11)", "note": "It has a ring that lies on the slab, and holds its Ru by only one carbon, so it's well on the way to splitting. In DFT 1 of its 5 starts didn't stay whole, and the lowest of those became Ru(cyclo[CH2CHCHCHCHCH])(CO)2* + CO*, so this minimum may be a high and short-lived one, whose energy is no guide to how strongly the face binds it.", "rev-vdW-DF2": 7.37, "r²SCAN+rVV10": 8.27, "optB88-vdW": 7.33, "RPBE": 11.21}, {"member": "Ru(10-15)", "note": "It has a ring that lies on the slab, and holds its Ru by only one carbon, so it's well on the way to splitting.", "rev-vdW-DF2": 7.4, "r²SCAN+rVV10": 8.33, "optB88-vdW": 7.32, "RPBE": 11.4}, {"member": "RuAl(100)", "note": "In DFT 2 of its 5 starts didn't stay whole, and the lowest of those became Ru(CO)3* + cyclo[CH2CHCHCHCHCH]*, so this minimum may be a high and short-lived one, whose energy is no guide to how strongly the face binds it.", "rev-vdW-DF2": 10.49, "r²SCAN+rVV10": 12.27, "optB88-vdW": 10.01, "RPBE": 13.12}, {"member": "RuAl(110)", "note": "It has a ligand that touches its Ru only by another atom than the usual C, which is 2.56 Å away.", "rev-vdW-DF2": 8.54, "r²SCAN+rVV10": 9.52, "optB88-vdW": 8.53, "RPBE": 12.33}], "agreement": {"margin": 0.05, "all methods but RPBE": {"on_each_member's_sign": {"agree": 6, "disagree": 0}, "on_each_pair's_order": {"agree": 12, "disagree": 1, "too_close_to_tell": 2}}, "all methods": {"on_each_member's_sign": {"agree": 6, "disagree": 0}, "on_each_pair's_order": {"agree": 12, "disagree": 1, "too_close_to_tell": 2}}, "r²SCAN+rVV10 against rev-vdW-DF2": {"on_each_member's_sign": {"agree": 6, "disagree": 0}, "on_each_pair's_order": {"agree": 13, "disagree": 0, "too_close_to_tell": 2}, "mean_difference": 1.17, "mean_absolute_difference_as_percent_of_the_mean_size": 13.3, "mean_absolute_difference_in_changes_between_members_as_percent_of_their_mean_size": 24.5}, "optB88-vdW against rev-vdW-DF2": {"on_each_member's_sign": {"agree": 6, "disagree": 0}, "on_each_pair's_order": {"agree": 12, "disagree": 1, "too_close_to_tell": 2}, "mean_difference": -0.147, "mean_absolute_difference_as_percent_of_the_mean_size": 1.7, "mean_absolute_difference_in_changes_between_members_as_percent_of_their_mean_size": 12.0}, "RPBE against rev-vdW-DF2": {"on_each_member's_sign": {"agree": 6, "disagree": 0}, "on_each_pair's_order": {"agree": 12, "disagree": 1, "too_close_to_tell": 2}, "mean_difference": 3.57, "mean_absolute_difference_as_percent_of_the_mean_size": 40.6, "mean_absolute_difference_in_changes_between_members_as_percent_of_their_mean_size": 32.9}}}]}